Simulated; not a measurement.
{"formula": "Al", "space_group": "Fm-3m", "property": "relaxed structure and ground state", "method": {"name": "PBE", "program": "dft", "in_general": "The crystal is relaxed with density functional theory in a plane-wave PAW code, using PBE, a GGA functional, with spin. DFT starts from a learned potential's guess (PET-MAD or PET-OMat) where that lies near the starting structure, and from the starting structure too where the guess goes far. A few collinear magnetic orders are tried wherever a moment survives, and the relaxation keeps the starting symmetry unless such an order lowers it. All this is at 0 K, for perfectly ordered crystals, without zero-point energy, spin–orbit coupling, a Hubbard U or long-range dispersion forces."}, "values": {"volume_Å3_per_atom": 16.49, "density_g_per_cm3": 2.72, "formation_energy_eV_per_atom": 0.0, "band_gap_eV": 0.0, "magnetic_order": "none"}, "structure": {"cell": {"a": 4.04}, "sites": [["Al", "4a", 0, 0, 0]], "relaxed_in": "PBE", "starting_structure": "a measured one from the Crystallography Open Database", "before_relaxation": {"space_group": "Fm-3m", "cell": {"a": 4.05}, "sites": [["Al", "4a", 0, 0, 0]]}}, "measured": ["Measured at 298 K: a = 4.050 Å (Straumanis, Journal of Applied Physics, 1949; COD 9012002). The relaxed volume is 0.7% smaller."], "notes_on_the_results": {"notes": ["Relaxed Al: space group Fm-3m, 1 atom in the primitive cell, 16.49 Å³ per atom, 2.72 g/cm³", "Neighbours: Al has 12 Al at 2.86 Å [cuboctahedron].", "Formation energy: 0.000 eV per atom, from fcc Al (space group Fm-3m).", "Magnetism: no moments survive from a start with parallel spins.", "Band gap (PBE): none, so it is a metal. The density of states at the Fermi level, averaged over about 0.1 eV, is 0.40 per eV per atom."]}, "run_times": {"this_calculation": ["PBE single point (1 atom, 8×8×8 k-mesh, spin-polarised): 1 s on 4 vCPUs (Intel Xeon).", "PBE relaxation, 2 runs (1 atom, 4 steps): 2 s (18×18×18 k-mesh) and 5 s (23×23×23 k-mesh) on 4 vCPUs.", "PBE single point with band energies (1 atom, 14×14×14 k-mesh, bands at 376 k-points): 2 s on 4 vCPUs (AMD EPYC).", "Together these used 40 vCPU-seconds."]}}